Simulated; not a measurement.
{"formula": "MnPtSbO6", "space_group": "Pc", "property": "Bader charges", "method": {"name": "r²SCAN+U (U = 1.7 eV on Mn), with Bader's analysis of the density", "program": "our DFT code", "known_error": "In our tests on over 100 crystals, our DFT code's and VASP's mean charges of an element differed by 0.01 e in the median, and by about 0.3 e at most, in perchlorates, where our DFT code's match a calculation with all the electrons."}, "notes": ["A Bader charge is not an oxidation state: in a salt it's usually smaller, and in an alloy it also counts how the atoms share the space.", "Our own script averages the atoms' charges, and gives any maximum of the density on a bond between two like atoms of a non-metal or metalloid to those atoms.", "The values leave out spin–orbit coupling.", "The remaining notes are on the crystal's structure and ground state.", "In our tests on oxides, the gap in r²SCAN with a U missed measured ones by 0.5 eV on average, and was about as often too wide as too narrow.", "r²SCAN+U can choose the wrong magnetic order, or give one to a crystal that really has none."], "values": {"mean_charges_e": {"Mn": 1.92, "Pt": 1.72, "Sb": 3.05, "O": -1.11}, "mean_basin_volumes_Å3": {"Mn": 7.7, "Pt": 12.4, "Sb": 9.2, "O": 11.6}}, "structure": {"cell": {"a": 4.599, "b": 4.603, "c": 10.301, "beta": 114.88}, "sites": [["Mn", "2a", 0, 0.2488, 0], ["Pt", "2a", 0.3324, 0.2391, 0.3342], ["Sb", "2a", 0.665, 0.2629, 0.6681], ["O", "2a", 0.0229, 0.0729, 0.8351], ["O", "2a", 0.3105, 0.4483, 0.5018], ["O", "2a", 0.3619, 0.0401, 0.1679], ["O", "2a", 0.6364, 0.4602, 0.8319], ["O", "2a", 0.6959, 0.0611, 0.5022], ["O", "2a", 0.9728, 0.4272, 0.1634]], "relaxed_in": "r²SCAN+U (U = 1.7 eV on Mn)", "starting_structure": "a guess, made by putting other elements into another crystal's structure, and relaxing or resizing it with learned potentials"}, "ground_state": {"method": "r²SCAN+U", "program": "our DFT code", "energy_above_hull_meV_per_atom": 16, "magnetic_order": "ferromagnetic"}, "run_times": {"this_property": ["Our DFT code, r²SCAN+U single point with Bader charges (18 atoms, 196 k-points, spin-polarised): 59 s on 16 vCPUs (AMD EPYC)."]}}